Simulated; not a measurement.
{"formula": "Sc3HfAl8", "space_group": "P3m1", "property": "optical response and colour of a metal", "method": {"name": "r²SCAN", "program": "dft", "known_error": "In our tests on 21 metals, its reflectance near 633 nm missed the measured one by 4 percentage points in the median, but by 19 to 28 in copper, TiN and AuAl₂, and in an earlier test by 38 in VN."}, "notes": ["The spectrum is that of independent particles, without local fields or spin–orbit coupling. The free electrons' damping isn't calculated, but taken as 0.1 eV. The transitions between bands are smeared by 0.1 eV, and their lifetimes, which would smooth peaks and dips, are left out.", "A reflectance is a flat surface's at normal incidence, and the colour is that of its mirror reflection in daylight. They and ε are means over polarisations. The film is free-standing and has that mean ε, and the sunlight is AM1.5G. The sphere is far smaller than the wavelength, and a value for a range is a mean over photon energy.", "The lowest plasmon is taken as the first energy at which ε₁ rises through zero with an ε₂ under 2, or under 5 if that zero is sharp. The strongest peak of energy loss can lie far higher. Over 8 eV ε₁ often grazes zero, so the plasmon can be many eV wide, and another zero could have counted. Its energy hasn't been tested against measurement."], "caution": "The crystal's structure or ground state is in some doubt; see the notes after the results.", "structure": {"cell": {"a": 5.299, "c": 8.738}, "sites": [["Sc", "1a", 0, 0, 0], ["Sc", "1a", 0, 0, 0.3672], ["Sc", "1b", "1/3", "2/3", 0.5028], ["Hf", "1b", "1/3", "2/3", 0.8677], ["Al", "1c", "2/3", "1/3", 0.4346], ["Al", "1c", "2/3", "1/3", 0.9345], ["Al", "3d", 0.4957, 0.5043, 0.1819], ["Al", "3d", 0.8372, 0.1628, 0.6874]], "relaxed_in": "r²SCAN", "starting_structure": "a calculated one from the Alexandria database"}, "values": {"unscreened_plasma_energy_of_free_electrons_eV": 3.18, "least_unscreened_plasma_energy_over_polarisations_eV": 2.8, "polarisation_of_plasmon_and_onset": "across c", "lowest_plasmon_eV": 15.39, "interband_onset_eV": null, "reflectance_percent": {"450 nm": 55, "550 nm": 58, "633 nm": 59, "650 nm": 58}, "permittivity_at_633_nm": {"ε1": 2.2, "ε2": 30}, "interband_ε2": {"0.5 eV": 71, "0.75 eV": 43, "1 eV": 41, "1.25 eV": 30, "1.5 eV": 27, "2 eV": 29, "3 eV": 18, "5 eV": 9.3}, "colour_CIELAB": {"L*": 81, "a*": 0, "b*": 2, "C*": 2}, "sunlight_absorbed_by_an_opaque_piece_percent": 41, "daylight_through_a_10_nm_film_percent": 17, "width_of_hyperbolic_range_eV": 0.0, "absorption_of_a_small_sphere_in_water_um2_per_um3": {"400 to 700 nm": 12, "700 to 1350 nm": 4.5}, "mean_interband_ε2_from_800_to_2500_nm": 39}, "ground_state": {"method": "r²SCAN", "program": "dft", "energy_above_hull_meV_per_atom": 12, "magnetic_order": "none"}, "notes_on_the_results": {"notes": ["The free electrons' plasma energy is 3.18 eV (3.4 across c and 2.8 along c). The plasmon is given for light polarised across c, where the crystal conducts best. That polarisation's ε₁ first rises through zero at 0.78 eV, but with an ε₂ of 37 that is too damped to count as a plasmon. The lowest zero that is sharp, or has little loss, is the plasmon at 15.39 eV.", "For light polarised across c, the ε₂ of the transitions between bands is already over 1 at 0.3 eV, the lowest energy that is looked at, so no onset is given. A clear window, in which it stays under 1 just above the plasmon, is looked for only where the plasmon lies under 5 eV.", "At 633 nm, by axis, ε is 3.8 + 33i across c and −0.91 + 24i along c. Depending on the polarisation, it reflects 60% across c and 57% along c, a contrast of 3 points.", "The absorption of a small sphere of it in water has no strong, clear peak between 0.5 and 5 eV, but rises to 57 μm² per μm³ by 5 eV. The sphere's plasmon needs ε₁ near −3.5 and a small ε₂.", "From 0.78 eV to 2.03 eV, ε₁ is negative for one polarisation and positive for another, and that is the widest of several such stretches. But to count as hyperbolic it has to be larger in size than ε₂ in both, and no such range is 0.05 eV wide. Within that stretch it comes nearest at 1.35 eV, where ε is 6.4 + 27i across c and −7.0 + 30i along c.", "The remaining notes are on the crystal's structure and ground state.", "Another structure of this formula, one from Alexandria in space group R3m, lies 9 meV per atom below the crystal."]}, "run_times": {"this_property": ["r²SCAN single point with independent-particle optics (12 atoms, 320 k-points, 126 bands, k·p interpolation between the k-points): 1.9 min on 4 vCPUs (Intel Xeon)."]}}